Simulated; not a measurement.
{"formula": "PrB2O4Cl", "space_group": "P-1", "property": "dielectric response", "method": {"name": "r²SCAN perturbation theory, at 0 K", "program": "our DFT code", "known_error": "In our tests against measurements, in r²SCAN, electronic permittivities of main-group and closed-shell compounds were typically 4% too high (65 crystals), and static ones under 20 were 4% off (85, mostly measured at room temperature); in oxides with 4f in the core, three electronic ones were within 7% and four static ones under 30 were 1 to 22% off."}, "notes": ["The indices and the reflectance, at normal incidence, hold well below the gap and above the vibrations, and the polarisability is by Clausius and Mossotti's relation. A single permittivity is a mean over directions, and the single index and the reflectance follow from the mean electronic permittivity. The principal indices are listed lowest first, and the birefringence is their spread.", "Tensors have x along a and y in the plane of a and b, and a Born tensor is that of the atom at its site's listed position, with a row for each direction of the field. An element's sites are numbered in the structure's order.", "The listed frequencies are harmonic, at Γ and transverse, with each degenerate set given once. Stability away from Γ wasn't calculated.", "The remaining notes are on the crystal's structure and ground state.", "Pr is calculated as trivalent, with its 4f electrons held in the core, so their moment and levels are left out. Its PAW file is pslibrary's, regenerated with an added f projector that was set by agreement with VASP.", "Pr's filled 4f level can really lie above the anions' bands, and narrow the gap greatly.", "The gap in r²SCAN is usually too narrow, unless a real 4f level lies inside it."], "structure": {"cell": {"a": 4.218, "b": 6.573, "c": 8.125, "alpha": 82.1, "beta": 89.05, "gamma": 72.12}, "sites": [["Pr", "2i", 0.2118, 0.0321, 0.2215], ["B", "2i", 0.1692, 0.3489, 0.8533], ["B", "2i", 0.4339, 0.4376, 0.1934], ["O", "2i", 0.0956, 0.464, 0.176], ["O", "2i", 0.163, 0.1525, 0.9206], ["O", "2i", 0.3681, 0.7639, 0.7915], ["O", "2i", 0.4823, 0.3726, 0.8175], ["Cl", "2i", 0.1463, 0.2019, 0.5424]], "relaxed_in": "r²SCAN", "starting_structure": "a measured one from the Crystallography Open Database"}, "values": {"static_permittivity": 9.32, "electronic_permittivity": 3.25, "ionic_permittivity": 6.07, "refractive_index": 1.8, "principal_refractive_indices": [1.772, 1.805, 1.827], "birefringence": 0.055, "reflectance_below_the_gap": 0.082, "electronic_polarisability_Å3_per_formula_unit": 10.9, "static_permittivity_tensor": [[11.3, -0.51, 0.23], [-0.51, 7.7, 0.62], [0.23, 0.62, 9.01]], "electronic_permittivity_tensor": [[3.33, 0.01, -0.02], [0.01, 3.26, -0.02], [-0.02, -0.02, 3.15]], "born_charges_e": [{"site": "Pr", "mean": 4.06, "tensor": [[4.35, -0.06, -0.04], [-0.04, 3.81, 0.07], [-0.03, 0.06, 4.02]]}, {"site": "B1", "mean": 2.46, "tensor": [[2.71, -0.24, -0.16], [0.04, 2.98, -0.4], [-0.24, -0.54, 1.68]]}, {"site": "B2", "mean": 2.32, "tensor": [[2.76, 0.23, 0.05], [-0.12, 3.26, -0.27], [0.17, -0.36, 0.96]]}, {"site": "O1", "mean": -1.83, "tensor": [[-2.36, 0.67, -0.17], [0.76, -2.2, 0.22], [-0.2, 0.26, -0.92]]}, {"site": "O2", "mean": -2.03, "tensor": [[-1.63, -0.25, 0.1], [-0.32, -2.17, 0.21], [0.1, 0.43, -2.29]]}, {"site": "O3", "mean": -1.94, "tensor": [[-2.27, 0.35, -0.05], [0.4, -2.57, 0.23], [-0.06, 0.28, -0.99]]}, {"site": "O4", "mean": -1.81, "tensor": [[-2.38, -0.66, 0.24], [-0.65, -2.24, 0.05], [0.2, 0.07, -0.8]]}, {"site": "Cl", "mean": -1.23, "tensor": [[-1.18, -0.05, 0.03], [-0.07, -0.87, -0.1], [0.06, -0.21, -1.65]]}], "infrared_active_frequencies_cm-1": [87, 135, 141, 152, 184, 199, 208, 236, 340, 350, 412, 631, 657, 659, 722, 744, 1092, 1198, 1222, 1394, 1464], "permittivity_that_each_adds": [0.78, 0.39, 0.8, 1.42, 0.11, 0.58, 0.94, 0.07, 0.09, 0.06, 0.04, 0.08, 0.07, 0.1, 0.03, 0.03, 0.01, 0.21, 0.01, 0.18, 0.07], "other_optical_frequencies_cm-1": [69, 85, 122, 130, 161, 172, 179, 195, 209, 222, 233, 312, 362, 409, 621, 665, 697, 725, 754, 1092, 1199, 1227, 1390, 1474], "highest_polar_longitudinal_frequency_cm-1": 1574}, "ground_state": {"method": "r²SCAN", "program": "our DFT code", "energy_above_hull_meV_per_atom": 0, "magnetic_order_without_4f_moments": "none"}, "notes_on_the_results": {"notes": ["Of the 6.07 that the ions add to the mean permittivity, 1.42 comes from the vibration at 152 cm⁻¹ (kinetic energy 47% O, 35% Pr and 12% B), 0.94 from that at 208 cm⁻¹ (39% O, 36% Pr and 16% Cl) and 0.80 from that at 141 cm⁻¹ (33% O, 30% Pr, 25% Cl and 13% B). The lowest vibration that adds 0.1 or more is at 87 cm⁻¹ (80% Cl), and adds 0.78. The polar vibrations' mean frequency, weighted by what each adds and taken over inverse squares, is 150 cm⁻¹.", "The lowest optical vibration's kinetic energy is 76% Pr and 17% O, and the highest one's 70% B and 30% O.", "The structure's symmetry forbids piezoelectricity."]}, "run_times": {"this_property": ["Our DFT code, r²SCAN DFPT Γ-point phonons, permittivity and Born charges with their ground state (16 atoms, 48 k-points): 6.6 min on 16 vCPUs (Intel Xeon)."]}}